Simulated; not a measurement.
{"formula": "Ti2Fe2Zn", "space_group": "Immm", "property": "electric field gradients and quadrupole couplings", "method": {"name": "r²SCAN", "program": "dft", "known_error": "In our tests on 74 crystals, none a known magnet or with a U, 83 quadrupole couplings lay typically 10% from the measured ones, but small ones can be far off, and in four salts with nearly degenerate d orbitals Fe's Mössbauer splittings were mostly 1.6 to 3 times too large."}, "notes": ["The gradients are for atoms at rest. Vzz is the tensor's principal value of largest size. A coupling is the size of eQVzz/h, for the isotope's tabulated quadrupole moment Q (Stone, IAEA, INDC(NDS)-0833, 2021).", "The gradients are those of the magnetic state, whose order, uneven filling of the orbitals or slight distortion can give a site a gradient or an asymmetry that the structure's symmetry forbids. Where it makes a site's atoms differ, the largest is given. An NQR line leaves out the hyperfine field of that order, which would split it.", "The remaining notes are on the crystal's structure and ground state.", "r²SCAN puts the magnetic metals Cr, Fe and Co too low in energy beside many of their compounds, so one that has been made can seem unstable, most of all where that element is among its competing phases.", "r²SCAN can give a metal moments that are too large, or that the real one lacks, and can choose the wrong order."], "caution": "Some of these results are doubtful; see the notes after them.", "values": {"sites": {"Ti": {"Vzz_1e21_V_per_m2": -2.71, "asymmetry": 0.39, "isotope": "49Ti", "quadrupole_coupling_size_MHz": 16.2, "highest_NQR_line_MHz": 3.42}, "Fe": {"Vzz_1e21_V_per_m2": -5.24, "asymmetry": 0.67}, "Zn": {"Vzz_1e21_V_per_m2": 7.32, "asymmetry": 0.74, "Vzz_axis": "along c", "isotope": "67Zn", "quadrupole_coupling_size_MHz": 21.6, "highest_NQR_line_MHz": 5.97}}}, "structure": {"cell": {"a": 4.031, "b": 5.023, "c": 7.055}, "sites": [["Ti", "4i", 0, 0, 0.2972], ["Fe", "4g", 0, 0.2817, 0], ["Zn", "2b", 0, 0.5, 0.5]], "relaxed_in": "r²SCAN", "starting_structure": "a guess, made by putting other elements into a structure that a learned potential had relaxed, and scaling its cell"}, "ground_state": {"method": "r²SCAN", "program": "dft", "energy_above_hull_meV_per_atom": 243, "magnetic_order": "ferrimagnetic"}, "notes_on_the_results": {"notes": ["At Ti and Fe, a coarser mesh of k-points may change the gradient by up to a quarter, or by 0.04 × 10²¹ V/m² where it is small."]}, "run_times": {"this_property": ["r²SCAN single point with electric field gradients, 2 runs (5 atoms, spin-polarised): 58 s (5,120 k-points) and 58 s (3,072 k-points) on 16 vCPUs (AMD EPYC)."]}}